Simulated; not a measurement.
{"formula": "PuS2O9", "space_group": "P-1", "property": "band gap", "method": {"name": "HSE06, without phonons or spin–orbit coupling", "program": "dft", "known_error": "We have no test on such magnets, and in our tests on four magnetic dioxides of actinides HSE06 missed the measured gap by 0.3 eV on average."}, "notes": ["Spin–orbit coupling, which is left out, splits a partly filled f shell, and may change this gap markedly.", "The remaining notes are on the crystal's structure and ground state.", "A partly filled 5f shell has several states in r²SCAN, and a calculation can end in one that is up to 0.1 eV per atom above the lowest, with another gap and another ranking of the magnetic orders.", "r²SCAN puts the filled 5f levels of plutonium too high and the empty ones too low, so the real gap may be much wider than r²SCAN's, as it was by 1.5 to 2 eV in our tests of three dioxides.", "r²SCAN can choose the wrong magnetic order, or give one to a crystal that really has none."], "caution": "The crystal's structure or ground state is in some doubt; see the notes after the results.", "values": {"band_gap_eV": 3.38, "gap_type": "direct", "valence_top_at": "Γ", "conduction_bottom_at": "Γ", "least_direct_gap_eV": 3.38, "band_gap_with_spin_orbit_eV": null}, "structure": {"cell": {"a": 6.513, "b": 6.852, "c": 7.986, "alpha": 87.35, "beta": 78.83, "gamma": 75.33}, "sites": [["Pu", "2i", 0.2031, 0.1998, 0.2533], ["S", "2i", 0.0193, 0.7485, 0.1497], ["S", "2i", 0.3952, 0.2585, 0.6454], ["O", "2i", 0.032, 0.7944, 0.6027], ["O", "2i", 0.0169, 0.2899, 0.0176], ["O", "2i", 0.0967, 0.5656, 0.2417], ["O", "2i", 0.1466, 0.8941, 0.1451], ["O", "2i", 0.2091, 0.1362, 0.7395], ["O", "2i", 0.333, 0.3214, 0.4818], ["O", "2i", 0.386, 0.4169, 0.7572], ["O", "2i", 0.4129, 0.9087, 0.3757], ["O", "2i", 0.4383, 0.1936, 0.1099]], "relaxed_in": "r²SCAN", "starting_structure": "a guess, made by putting other elements into another crystal's structure, and relaxing or resizing it with learned potentials"}, "ground_state": {"method": "r²SCAN", "program": "dft", "energy_above_hull_meV_per_atom": 0, "band_gap_eV": 1.8, "band_gap_with_spin_orbit_eV": 1.75, "magnetic_order": "antiferromagnetic", "kind_of_order_is_decided_in_this_method": false}, "notes_on_the_results": {"notes": ["HSE06 with spin–orbit coupling isn't set up here for magnets. The change that the coupling makes in r²SCAN would leave a gap of 3.33 eV, but what it does to this partly filled shell there needn't hold in HSE06.", "The remaining notes are on the crystal's structure and ground state.", "The ground state's moments on plutonium are the spins alone, without the orbital moments that spin–orbit coupling brings. The real moments on plutonium, and their order, may be quite different, or they may vanish.", "The magnetic order is undecided, since the lowest states are too close to rank with confidence."]}, "run_times": {"this_property": ["HSE06 single point with band energies, 2 runs (24 atoms, 24 k-points, bands at 4 k-points, spin-polarised): 16 to 21 min each on 16 vCPUs (Intel Xeon).", "PBEsol+U single point, 2 runs (24 atoms, 12 k-points, spin-polarised): 39 to 69 s each on 4 vCPUs (Intel Xeon).", "PBEsol+U single point (24 atoms, 12 k-points, spin-polarised): 30 s on 16 vCPUs (Intel Xeon).", "PBEsol+U search for the lowest filling of the orbitals (24 atoms, 12 k-points, spin-polarised, light settings): 7.8 min on 4 vCPUs (Intel Xeon).", "Together these used 11 vCPU-hours."]}}